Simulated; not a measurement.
{"formula": "Rb4BiPa3O12", "space_group": "Im-3m", "property": "Bader charges", "method": {"name": "r²SCAN, with Bader's analysis of the density", "program": "our DFT code", "known_error": "In our tests on over 100 crystals, our DFT code's and VASP's mean charges of an element differed by 0.01 e in the median, and by about 0.3 e at most, in perchlorates, where our DFT code's match a calculation with all the electrons."}, "notes": ["A Bader charge is not an oxidation state: in a salt it's usually smaller, and in an alloy it also counts how the atoms share the space.", "Our own script averages the atoms' charges, and gives any maximum of the density on a bond between two like atoms of a non-metal or metalloid to those atoms.", "The values leave out spin–orbit coupling.", "The remaining notes are on the crystal's structure and ground state.", "Few compounds of Pa have been made, so a missing competing phase is likelier than usual.", "Where empty 5f levels set the gap, that in r²SCAN can be far narrower than a hybrid functional's, and we haven't tested it against measurement.", "With spin–orbit coupling a gap in r²SCAN is usually too narrow, so it needn't be nearer the real one than the gap without."], "values": {"mean_charges_e": {"Rb": 0.84, "Bi": 2.56, "Pa": 2.96, "O": -1.23}, "mean_basin_volumes_Å3": {"Rb": 22.2, "Bi": 13.1, "Pa": 15.5, "O": 14.9}}, "structure": {"cell": {"a": 8.681}, "sites": [["Rb", "8c", 0.25, 0.25, 0.25], ["Bi", "2a", 0, 0, 0], ["Pa", "6b", 0, 0.5, 0.5], ["O", "12d", 0.25, 0, 0.5], ["O", "12e", 0.2471, 0, 0]], "relaxed_in": "r²SCAN", "starting_structure": "a calculated one from the Alexandria database"}, "ground_state": {"method": "r²SCAN", "program": "our DFT code", "energy_above_hull_meV_per_atom": 5, "magnetic_order": "none"}, "run_times": {"this_property": ["Our DFT code, r²SCAN single point with Bader charges (20 atoms, 5×5×5 k-mesh): 27 s on 4 vCPUs (AMD EPYC)."]}}